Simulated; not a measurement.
{"formula": "BeCN2", "space_group": "I-42d", "property": "point defect", "of": {"defect": "Cu on Be's site"}, "method": {"name": "DD-RSH-CAM supercell at one k-point, with the atoms held where r²SCAN left them after a search in PBEsol, and corrected for its size", "program": "VASP 6.6.1, with our DFT code for the band gap and the permittivities, and pydefect 0.10.1 for the correction", "known_error": "Four deep acceptors' levels were 0.4 to 1.2 eV deeper than measured."}, "notes": ["Charges from +1 to −3 were calculated, in a supercell of 128 atoms whose images lie 10.9 Å apart. There, at one mean-value k-point, away from Γ, VASP relaxed 16 defect structures with PBEsol, and then, with r²SCAN, the best at each charge that the defect held. A relaxation stops, often at its first step in the second functional, once it is predicted to gain under 4 meV more in the first or 8 meV in the second, and that gain is counted. One that runs out of steps may have up to 50 meV left. The size correction (after Kumagai and Oba) uses a static permittivity of 5.3 to 9.0 by axis.", "VASP then ran DD-RSH-CAM on three of the defect's structures and on the perfect cell, with the atoms held. Those are the states that were stable in r²SCAN or might become so, with any other spin that lay lowest in PBEsol but that neither of the two could hold, and the hybrid hasn't tested any other charge. The valence-band top is the perfect cell's highest level, moved by r²SCAN's step from its k-point to the true top, and the gap of 7.2 eV is DD-RSH-CAM's by our DFT code. DD-RSH-CAM's share of exact exchange falls from 100% at short range to 28% at long range, which is the inverse of the crystal's electronic permittivity, and is half way between at 0.3 Å.", "Where Cu has a partly filled d or f shell, its levels are less sure, since its structures and spins come from semilocal functionals, and a hybrid too can misplace such a shell.", "Each charge's spin was chosen at a k-point that splits degenerate levels, and in PBEsol unless another came close there, so a higher one may be the true one. Only the nearest neighbours are listed, so longer bonds may be left out.", "The remaining notes are on the crystal's structure and ground state.", "The gap in r²SCAN is typically 20 to 30% too narrow, by our tests."], "caution": "Some of these results are doubtful; see the notes after them.", "structure": {"cell": {"a": 7.723, "c": 5.052}, "sites": [["Be", "8d", 0.0525, 0.25, 0.125], ["C", "8d", 0.5625, 0.25, 0.125], ["N", "16e", 0.0708, 0.6977, 0.3977]], "relaxed_in": "r²SCAN", "starting_structure": "a guess, made by putting other elements into another crystal's structure, and relaxing or resizing it with learned potentials"}, "values": {"host_band_gap_eV": 7.25, "stable_charges": [1, 0, -1], "transition_levels": [{"charges": "+1/0", "above_valence_band_eV": 0.26, "below_conduction_band_eV": 6.99}, {"charges": "0/-1", "above_valence_band_eV": 3.99, "below_conduction_band_eV": 3.26}]}, "ground_state": {"method": "r²SCAN", "program": "our DFT code", "energy_above_hull_meV_per_atom": 61, "magnetic_order": "none"}, "notes_on_the_results": {"notes": ["As the Fermi level rises through the gap, the defect's charge goes from +1 to 0, then −1. (+1/0) lies 0.26 eV above the valence-band top and 6.99 eV below the conduction-band bottom. (0/−1) lies 3.99 eV above the valence-band top and 3.26 eV below the conduction-band bottom.", "Counting from the valence-band top, the study from r²SCAN's energies, in HSE06's gap of 5.8 eV, has (+1/0) at 0.68 eV; (0/−1) at 2.28 eV. That puts (+1/0) 5.12 eV and (0/−1) 3.52 eV below HSE06's conduction-band bottom.", "At a charge of −1, it has 4 N at 1.96 to 2.10 Å, where Be had 4 N at 1.72 to 1.78 Å. At a charge of 0, with one unpaired electron and 89% of the atoms' spin on one Cu, it has 4 N at 1.91 to 2.09 Å, where Be had 4 N at 1.72 to 1.78 Å. At a charge of +1, with two unpaired electrons and 43% of the atoms' spin on one Cu, it has 4 N at 1.91 to 2.01 Å, where Be had 4 N at 1.72 to 1.78 Å.", "At a charge of +1, DD-RSH-CAM leaves a force of 1.6 eV/Å, net of any in the perfect cell, on an atom, so that state might gain up to some tenths of an eV by relaxing.", "The remaining notes are on the crystal's structure and ground state.", "The crystal lies 61 meV per atom above another structure of this formula, one from our own calculations in space group Cmc2_1."]}, "run_times": {"this_property": ["Our DFT code, r²SCAN DFPT permittivity and Born charges with their ground state (16 atoms, 81 k-points, further k-points of its own for the field's response): 10 s on 16 vCPUs (AMD EPYC).", "Our DFT code, RPA@r²SCAN dielectric matrix at one q-point with its ground state (16 atoms, 3 k-points, 629 empty bands, 150 eV screening cutoff): 14 s on 16 vCPUs (AMD EPYC).", "Our DFT code, DD-RSH-CAM single point (16 atoms, 45 k-points): 21 s on 16 vCPUs (AMD EPYC).", "Our DFT code, DD-RSH-CAM's screened stand-in single point with band energies (16 atoms, 45 k-points, bands at 3 k-points): 42 s on 16 vCPUs (AMD EPYC).", "Our DFT code, r²SCAN single point (16 atoms, 81 k-points): 6 s on 4 vCPUs (AMD EPYC).", "Our DFT code, HSE06 single point with band energies (16 atoms, 45 k-points, bands at 3 k-points): 34 s on 16 vCPUs (AMD EPYC).", "Our DFT code, r²SCAN single point with band energies (16 atoms, 6×6×6 k-mesh, bands at 4 k-points): 9 s on 4 vCPUs (AMD EPYC).", "Our DFT code, r²SCAN DFPT Γ-point phonons, permittivity and Born charges with their ground state (16 atoms, 81 k-points, further k-points of its own for the field's response): 21 s on 16 vCPUs (AMD EPYC).", "pydefect, finite-size charge corrections, 18 runs: 2 to 3 s each on 4 vCPUs (AMD EPYC), summing to 48 s.", "Its runs, timed or not, include those on the perfect crystal, and the semilocal search for the defect's structures."]}}